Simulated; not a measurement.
{"material": "Mo on Cd₂SeTe(110)", "family": "semiconductors under one contact", "design": {"semiconductor": "Cd2SeTe", "face": "(110)", "contact": "Mo"}, "name": "Mo on Cd₂SeTe(110)", "semiconductor": "Cd2SeTe", "semiconductor_face": "(110)", "contact": "Mo", "contact_structure": "bcc", "contact_space_group": "Im-3m", "spin": "none, so any magnetic order is left out", "terminating_element": null, "segregated_element": null, "method": "Periodic cells of alternating semiconductor and contact, each with two interfaces and its own orientation of the contact, which takes the strain. The learned potential PET-MAD chose each cell's endings and arrangement. Our DFT code then relaxed all but the semiconductor's middle in r²SCAN (PAW, 480 eV). A barrier joins r²SCAN's Fermi level to the bulk's HSE06 band edges through the electrostatic potential in that middle, with spin–orbit coupling in the valence edge. It and the interface energy are means of the cell's two interfaces. The interface energy is against the bulk semiconductor and the strained contact, whose strain energy is the learned potential's, at the chemical potentials given, which are in the middle of any range that is left free, and against the pure element for any added atoms. That with no reservoir has each cell at the potentials that favour it least, of those that the two crystals allow with the difference between the two mixed elements held as given. A relaxation has settled once its forces are under 0.12 eV/Å and the next step promises under 0.03 eV, or once they are under 0.35 eV/Å and two steps have gained under 0.03 eV.", "check_against_measurements": {"summary": "The calculated electron barriers were compared with 84 published values, for cleanly laid metals and a few silicides on 16 semiconductors, and their difference between two semiconductors under one contact was 0.42 eV off (root mean square), or 0.38 eV without two partly finished cases. Diamond, SiC, GaN and ZnO were then set aside, as their barriers had been 0.6 to 1.2 eV off in separate checks of changing the contact, and on the other eleven it was 0.30 eV off, against 0.58 eV for predicting none, with barriers that were 0.16 eV too low on average, and nearly 0.4 eV on ZnS, ZnTe and CdTe. The difference between two contacts on one III–V crystal was worse than predicting none, and so was that between two nitrides or other such compounds on Si or Ge. On Ge, counting a later comparison, six of the seven contacts that were calculated under 0.35 eV measure 0.49 to 0.60. The ordered alloys, InAs, GaSb, AlSb, AlP, BP, BAs, BeTe, CdSe, the polar faces of CdS, compound contacts on any of these but Si and Ge, hole barriers, interface energies and the effect of changing the face are unchecked.", "properties": {"electron barrier": {"bar": "missed, with an error in a change of 0.42 eV, against a bar of 0.40 and 1.50 for predicting no change, once two partly finished cases are counted", "least_change_taken_as_resolved": "0.45 eV"}}, "failed": {"a barrier's change between two contacts on one III–V crystal": "an error in a change of 0.22 eV, against a bar of 0.40 and 0.17 for predicting no change", "a barrier's change between two nitrides or other such compounds on Si or Ge": "an error in a change of 0.36 eV, against a bar of 0.40 and 0.26 for predicting no change"}}, "notes": ["every interface is clean and at 0 K; the search lets the outer 3 to 4 Å of each crystal mix, which for a reactive metal can take up most or all of the contact, as that may be only 11 Å thick", "the search is short and can miss the lowest arrangement, and the barriers have no image lowering or band bending", "the k-mesh is shifted to leave out the zone's centre, so states at a band's very edge aren't sampled; a negative barrier means that the Fermi level lies in the band, and its size is rough", "VASP supplied the band edges' small steps from the k-mesh to the true extrema, and the spin–orbit shift", "the two mixed elements' chemical potentials differ as the energies of formation of CdSe and CdTe do, or as nearly as the contact allows", "Cd₂SeTe is an ordered crystal, which stands for the alloy with equal parts", "a parent compound's calculated gap is 0.2 to 0.4 eV too narrow, so this crystal's is probably narrower than the real alloy's"], "caution": "Some of these results are doubtful; see the notes after them.", "electron_barrier_eV": -0.4, "hole_barrier_eV": 1.5, "hse06_band_gap_eV": 1.1, "interface_energy_J_per_m2": 1.27, "interface_energy_with_no_reservoir_J_per_m2": 1.7, "values_are": "means over the cells", "cells_without_a_result": 0, "barrier_standard_error_eV": 0.27, "barrier_standard_error_is": "from the difference between a cell's two interfaces", "chemical_potentials_against_the_elements_eV": {"Cd": -0.55, "Se": -0.95, "Te": -0.55, "Mo": 0.0}, "cells": [{"contact_face": "(110)", "contact_strains_percent": [1.0, 0.4], "area_angstrom2": 56.9, "formula": "Cd19Mo48Se14Te12", "electron_barrier_eV": -0.34, "hole_barrier_eV": 1.44, "interface_energy_J_per_m2": 1.12, "rough_electron_barriers_at_the_semiconductors_upper_and_lower_faces_from_the_field_in_its_middle_eV": [0.11, -0.79], "k_mesh": [4, 4, 1], "largest_force_eV_per_angstrom": 0.079, "relaxation_settled": true, "thickest_mixed_layer_angstrom": 0.0, "contact_atoms": 48, "contact_atoms_over_3.6_angstrom_from_the_semiconductors": 32, "structure_from_the_learned_potential": {"lattice_angstrom": [[4.501, 6.324, 0.0], [-4.501, 6.324, 0.0], [-1.169, -3.362, 39.741]], "species": ["Mo", "Mo", "Mo", "Mo", "Mo", "Mo", "Mo", "Mo", "Mo", "Mo", "Mo", "Mo", "Mo", "Mo", "Mo", "Mo", "Se", "Se", "Te", "Te", "Cd", "Te", "Te", "Cd", "Cd", "Se", "Cd", "Se", "Cd", "Cd", "Te", "Cd", "Te", "Se", "Cd", "Se", "Cd", "Cd", "Te", "Cd", "Te", "Se", "Cd", "Se", "Cd", "Cd", "Te", "Cd", "Te", "Se", "Cd", "Se", "Cd", "Cd", "Cd", "Te", "Te", "Se", "Se", "Se", "Se", "Mo", "Mo", "Mo", "Mo", "Mo", "Mo", "Mo", "Mo", "Mo", "Mo", "Mo", "Mo", "Mo", "Mo", "Mo", "Mo", "Mo", "Mo", "Mo", "Mo", "Mo", "Mo", "Mo", "Mo", "Mo", "Mo", "Mo", "Mo", "Mo", "Mo", "Mo", "Mo"], "cartesian_positions_angstrom": [[1.161, 8.102, -16.591], [1.164, 1.78, -16.557], [-1.096, 9.728, -16.571], [-3.329, 4.94, -16.541], [-1.065, 3.344, -16.557], [1.168, 4.962, -16.527], [3.429, 6.52, -16.496], [-1.096, 6.518, -16.487], [-1.051, 8.208, -14.499], [-1.143, 1.781, -14.442], [1.184, 9.676, -14.406], [-1.084, 4.902, -14.37], [3.445, 4.932, -14.323], [1.171, 3.361, -14.275], [1.148, 6.512, -14.247], [-3.267, 6.558, -14.147], [-0.986, 6.706, -12.52], [0.334, 1.859, -12.392], [0.702, 11.046, -12.116], [1.834, 4.887, -12.112], [1.949, 8.202, -11.923], [-2.21, 8.101, -9.272], [2.23, 7.91, -9.134], [0.137, 0.22, -8.595], [-0.114, 6.579, -8.388], [-0.026, 11.04, -6.743], [2.253, 3.148, -6.83], [-0.006, 4.647, -6.682], [-2.291, 3.257, -6.763], [0.0, 12.537, -4.5], [-2.25, 7.905, -4.5], [0.0, 6.213, -4.5], [2.25, 7.905, -4.5], [0.0, 11.068, -2.25], [2.25, 3.273, -2.25], [0.0, 4.744, -2.25], [-2.25, 3.273, -2.25], [0.0, 12.537, 0.0], [-2.25, 7.905, 0.0], [0.0, 6.213, 0.0], [2.25, 7.905, 0.0], [0.0, 11.068, 2.25], [2.25, 3.273, 2.25], [0.0, 4.744, 2.25], [-2.25, 3.273, 2.25], [0.0, 12.537, 4.5], [-2.25, 7.905, 4.5], [0.0, 6.213, 4.5], [2.25, 7.905, 4.5], [0.003, 10.996, 6.676], [2.255, 3.175, 6.874], [0.003, 4.671, 6.676], [-2.246, 3.175, 6.875], [0.004, 0.345, 8.365], [0.004, 6.669, 8.363], [2.253, 8.012, 9.241], [-2.248, 8.013, 9.241], [-3.881, 6.312, 12.394], [0.613, 6.31, 12.395], [-0.624, 3.164, 12.398], [-0.616, 9.488, 12.4], [-0.006, 1.578, 14.273], [-0.006, 7.902, 14.276], [0.001, 4.737, 14.286], [-0.0, 11.065, 14.286], [2.291, 6.324, 14.309], [-2.207, 6.324, 14.309], [2.211, 3.164, 14.313], [-2.292, 3.163, 14.313], [-2.252, 7.904, 16.462], [2.248, 7.904, 16.463], [2.25, 4.742, 16.467], [-2.252, 4.742, 16.468], [-0.024, 3.157, 16.532], [-0.022, 9.482, 16.533], [-4.483, 6.323, 16.53], [0.018, 6.322, 16.532], [-2.26, 9.487, 18.746], [2.252, 6.325, 18.748], [-0.005, 7.908, 18.715], [-0.002, 1.581, 18.714], [-2.258, 3.162, 18.748], [-0.006, 11.068, 18.717], [-0.001, 4.743, 18.714], [-2.246, 6.325, 18.748], [2.25, 4.745, 20.955], [2.249, 7.907, 20.947], [0.002, 9.494, 20.984], [-0.009, 3.158, 20.991], [-2.258, 4.743, 20.936], [-4.503, 6.325, 20.972], [0.0, 6.329, 20.976], [-2.253, 7.91, 20.96]]}, "structure_relaxed_in_r2scan": {"lattice_angstrom": [[4.501, 6.324, 0.0], [-4.501, 6.324, 0.0], [-1.16, -3.387, 39.648]], "species": ["Mo", "Mo", "Mo", "Mo", "Mo", "Mo", "Mo", "Mo", "Mo", "Mo", "Mo", "Mo", "Mo", "Mo", "Mo", "Mo", "Se", "Se", "Te", "Te", "Cd", "Te", "Te", "Cd", "Cd", "Se", "Cd", "Se", "Cd", "Cd", "Te", "Cd", "Te", "Se", "Cd", "Se", "Cd", "Cd", "Te", "Cd", "Te", "Se", "Cd", "Se", "Cd", "Cd", "Te", "Cd", "Te", "Se", "Cd", "Se", "Cd", "Cd", "Cd", "Te", "Te", "Se", "Se", "Se", "Se", "Mo", "Mo", "Mo", "Mo", "Mo", "Mo", "Mo", "Mo", "Mo", "Mo", "Mo", "Mo", "Mo", "Mo", "Mo", "Mo", "Mo", "Mo", "Mo", "Mo", "Mo", "Mo", "Mo", "Mo", "Mo", "Mo", "Mo", "Mo", "Mo", "Mo", "Mo", "Mo"], "cartesian_positions_angstrom": [[1.147, 8.126, -16.573], [1.156, 1.8, -16.534], [-1.11, 9.746, -16.517], [-3.323, 4.957, -16.539], [-1.056, 3.379, -16.493], [1.171, 4.993, -16.496], [3.43, 6.542, -16.448], [-1.108, 6.545, -16.456], [-1.069, 8.195, -14.452], [-1.176, 1.811, -14.411], [1.169, 9.71, -14.392], [-1.103, 4.929, -14.364], [3.463, 4.95, -14.344], [1.17, 3.368, -14.234], [1.152, 6.52, -14.245], [-3.347, 6.574, -14.161], [-0.92, 6.71, -12.456], [0.309, 1.872, -12.366], [0.754, 11.067, -12.066], [1.866, 4.889, -12.084], [1.865, 8.218, -11.936], [-2.191, 8.072, -9.27], [2.256, 7.886, -9.111], [0.148, 0.164, -8.648], [-0.086, 6.552, -8.4], [-0.008, 11.031, -6.727], [2.269, 3.141, -6.858], [0.007, 4.638, -6.662], [-2.278, 3.239, -6.797], [0.0, 12.537, -4.5], [-2.25, 7.905, -4.5], [0.0, 6.213, -4.5], [2.25, 7.905, -4.5], [0.0, 11.068, -2.25], [2.25, 3.273, -2.25], [0.0, 4.744, -2.25], [-2.25, 3.273, -2.25], [0.0, 12.537, 0.0], [-2.25, 7.905, 0.0], [0.0, 6.213, 0.0], [2.25, 7.905, 0.0], [0.0, 11.068, 2.25], [2.25, 3.273, 2.25], [0.0, 4.744, 2.25], [-2.25, 3.273, 2.25], [0.0, 12.537, 4.5], [-2.25, 7.905, 4.5], [0.0, 6.213, 4.5], [2.25, 7.905, 4.5], [-0.006, 10.989, 6.659], [2.246, 3.173, 6.89], [-0.006, 4.664, 6.659], [-2.254, 3.174, 6.89], [-0.021, 0.312, 8.384], [-0.021, 6.635, 8.383], [2.227, 7.988, 9.237], [-2.273, 7.988, 9.238], [-3.85, 6.316, 12.425], [0.652, 6.317, 12.421], [-0.632, 3.17, 12.424], [-0.636, 9.49, 12.427], [0.008, 1.583, 14.317], [0.008, 7.902, 14.321], [0.003, 4.739, 14.332], [-0.003, 11.066, 14.328], [2.291, 6.323, 14.348], [-2.209, 6.328, 14.356], [2.22, 3.166, 14.352], [-2.276, 3.158, 14.35], [-2.246, 7.904, 16.479], [2.26, 7.906, 16.481], [2.256, 4.745, 16.486], [-2.254, 4.747, 16.486], [-0.036, 3.163, 16.555], [-0.033, 9.484, 16.55], [-4.458, 6.323, 16.556], [0.04, 6.323, 16.56], [-2.259, 9.484, 18.743], [2.265, 6.329, 18.742], [0.003, 7.905, 18.7], [0.007, 1.585, 18.702], [-2.259, 3.158, 18.742], [0.002, 11.062, 18.706], [0.001, 4.739, 18.703], [-2.233, 6.326, 18.747], [2.255, 4.751, 20.898], [2.262, 7.905, 20.912], [-0.003, 9.486, 20.959], [-0.005, 3.159, 20.963], [-2.252, 4.747, 20.899], [-4.498, 6.32, 20.94], [0.015, 6.325, 20.95], [-2.247, 7.904, 20.915]]}}, {"contact_face": "(110)", "contact_strains_percent": [1.0, 0.4], "area_angstrom2": 85.4, "formula": "Cd28Mo72Se18Te16", "electron_barrier_eV": -0.46, "hole_barrier_eV": 1.56, "interface_energy_J_per_m2": 1.42, "rough_electron_barriers_at_the_semiconductors_upper_and_lower_faces_from_the_field_in_its_middle_eV": [-0.17, -0.75], "depth_of_the_deepest_atom_whose_bonding_differs_from_the_bulks_angstrom": 4.7, "k_mesh": [4, 2, 1], "largest_force_eV_per_angstrom": 0.065, "relaxation_settled": true, "thickest_mixed_layer_angstrom": 0.0, "contact_atoms": 72, "contact_atoms_over_3.6_angstrom_from_the_semiconductors": 48, "structure_from_the_learned_potential": {"lattice_angstrom": [[4.501, 6.324, 0.0], [-9.002, 6.324, 0.0], [0.64, -1.457, 36.88]], "species": ["Mo", "Mo", "Mo", "Mo", "Mo", "Mo", "Mo", "Mo", "Mo", "Mo", "Mo", "Mo", "Mo", "Mo", "Mo", "Mo", "Mo", "Mo", "Mo", "Mo", "Mo", "Mo", "Mo", "Mo", "Se", "Se", "Se", "Se", "Te", "Cd", "Cd", "Te", "Te", "Te", "Cd", "Cd", "Cd", "Se", "Cd", "Se", "Cd", "Se", "Cd", "Cd", "Te", "Cd", "Te", "Cd", "Te", "Se", "Cd", "Se", "Cd", "Se", "Cd", "Cd", "Te", "Cd", "Te", "Cd", "Te", "Se", "Cd", "Se", "Cd", "Se", "Cd", "Cd", "Te", "Cd", "Te", "Cd", "Te", "Se", "Cd", "Se", "Cd", "Se", "Cd", "Cd", "Cd", "Te", "Te", "Te", "Se", "Se", "Mo", "Mo", "Mo", "Mo", "Mo", "Mo", "Mo", "Mo", "Mo", "Mo", "Mo", "Mo", "Mo", "Mo", "Mo", "Mo", "Mo", "Mo", "Mo", "Mo", "Mo", "Mo", "Mo", "Mo", "Mo", "Mo", "Mo", "Mo", "Mo", "Mo", "Mo", "Mo", "Mo", "Mo", "Mo", "Mo", "Mo", "Mo", "Mo", "Mo", "Mo", "Mo", "Mo", "Mo", "Mo", "Mo", "Mo", "Mo"], "cartesian_positions_angstrom": [[-1.357, 6.575, -16.381], [-4.389, 5.579, -16.355], [1.595, 7.632, -16.339], [-0.652, 9.281, -16.338], [-5.89, 9.816, -16.312], [-3.667, 8.198, -16.334], [-2.161, 3.971, -16.342], [-6.642, 7.127, -16.298], [0.098, 2.4, -16.289], [0.829, 5.031, -16.292], [-2.92, 10.842, -16.277], [3.876, 6.071, -16.225], [-2.112, 8.606, -14.264], [1.687, 2.921, -14.206], [-2.84, 6.076, -14.229], [-3.632, 3.485, -14.22], [-1.488, 1.905, -14.189], [-5.154, 7.653, -14.185], [0.082, 7.209, -14.158], [-5.98, 5.073, -14.076], [-0.64, 4.517, -14.061], [-8.22, 6.659, -14.004], [2.289, 5.572, -13.946], [-4.359, 10.24, -13.942], [0.078, 2.499, -12.301], [-4.369, 5.935, -12.261], [-2.383, 9.91, -12.217], [0.392, 5.768, -12.104], [3.982, 5.512, -11.811], [1.294, 8.52, -11.747], [-5.79, 8.738, -11.676], [-2.247, 7.965, -9.265], [-2.309, 1.73, -9.092], [-6.668, 7.956, -9.106], [-0.02, 0.068, -8.926], [-0.064, 6.551, -8.428], [-4.378, 6.499, -8.407], [-4.566, 4.625, -6.656], [-2.329, 9.44, -6.869], [-4.472, 11.105, -6.819], [2.335, 3.258, -6.754], [0.029, 4.654, -6.681], [-2.268, 3.285, -6.716], [-4.501, 6.213, -4.5], [-2.25, 7.905, -4.5], [-4.501, 12.537, -4.5], [-6.751, 7.905, -4.5], [0.0, 6.213, -4.5], [2.25, 7.905, -4.5], [-4.501, 4.744, -2.25], [-2.25, 9.598, -2.25], [-4.501, 11.068, -2.25], [2.25, 3.273, -2.25], [0.0, 4.744, -2.25], [-2.25, 3.273, -2.25], [-4.501, 6.213, 0.0], [-2.25, 7.905, 0.0], [-4.501, 12.537, 0.0], [-6.751, 7.905, 0.0], [0.0, 6.213, 0.0], [2.25, 7.905, 0.0], [-4.501, 4.744, 2.25], [-2.25, 9.598, 2.25], [-4.501, 11.068, 2.25], [2.25, 3.273, 2.25], [0.0, 4.744, 2.25], [-2.25, 3.273, 2.25], [-4.501, 6.213, 4.5], [-2.25, 7.905, 4.5], [-4.501, 12.537, 4.5], [-6.751, 7.905, 4.5], [0.0, 6.213, 4.5], [2.25, 7.905, 4.5], [-4.494, 4.898, 6.732], [-2.193, 9.848, 6.517], [-4.56, 11.121, 6.763], [2.259, 3.237, 6.7], [-0.021, 4.638, 6.72], [-2.405, 3.333, 6.686], [-4.844, 12.155, 9.204], [0.67, 5.015, 9.235], [1.682, 7.979, 9.387], [-7.098, 8.21, 9.434], [-3.654, 8.717, 9.567], [-2.309, 5.308, 9.737], [-5.517, 4.307, 9.788], [-3.704, 4.097, 11.542], [2.26, 6.139, 11.576], [-5.335, 8.294, 11.64], [-3.003, 6.834, 11.639], [1.448, 3.569, 11.65], [-8.33, 7.224, 11.693], [-1.486, 2.505, 11.678], [0.035, 7.795, 11.684], [-4.505, 10.88, 11.706], [-2.154, 9.378, 11.703], [-6.046, 5.754, 11.728], [-0.759, 5.138, 11.723], [1.503, 8.33, 13.773], [-4.502, 6.208, 13.818], [-5.993, 10.41, 13.825], [-3.009, 11.465, 13.854], [3.733, 6.72, 13.838], [0.784, 5.685, 13.84], [-1.511, 7.275, 13.859], [0.022, 3.049, 13.866], [-2.234, 4.651, 13.849], [-6.799, 7.799, 13.896], [-0.731, 9.921, 13.885], [-3.762, 8.829, 13.904], [-0.756, 5.157, 16.076], [-1.504, 2.518, 16.091], [2.241, 6.216, 16.062], [-3.005, 6.737, 16.101], [-3.758, 4.098, 16.076], [-0.003, 7.786, 16.094], [-5.25, 8.316, 16.092], [-6.009, 5.692, 16.105], [-2.255, 9.383, 16.094], [1.494, 3.581, 16.108], [-8.256, 7.251, 16.091], [-4.51, 10.955, 16.11], [-2.251, 4.628, 18.307], [1.498, 8.317, 18.304], [0.755, 5.683, 18.327], [-4.517, 6.214, 18.32], [-0.765, 9.909, 18.313], [-1.507, 7.273, 18.305], [-6.75, 7.794, 18.344], [-3.015, 11.484, 18.348], [-3.76, 8.86, 18.357], [0.007, 3.03, 18.305], [3.75, 6.726, 18.331], [-6.003, 10.429, 18.313]]}, "structure_relaxed_in_r2scan": {"lattice_angstrom": [[4.501, 6.324, 0.0], [-9.002, 6.324, 0.0], [0.636, -1.52, 36.711]], "species": ["Mo", "Mo", "Mo", "Mo", "Mo", "Mo", "Mo", "Mo", "Mo", "Mo", "Mo", "Mo", "Mo", "Mo", "Mo", "Mo", "Mo", "Mo", "Mo", "Mo", "Mo", "Mo", "Mo", "Mo", "Se", "Se", "Se", "Se", "Te", "Cd", "Cd", "Te", "Te", "Te", "Cd", "Cd", "Cd", "Se", "Cd", "Se", "Cd", "Se", "Cd", "Cd", "Te", "Cd", "Te", "Cd", "Te", "Se", "Cd", "Se", "Cd", "Se", "Cd", "Cd", "Te", "Cd", "Te", "Cd", "Te", "Se", "Cd", "Se", "Cd", "Se", "Cd", "Cd", "Te", "Cd", "Te", "Cd", "Te", "Se", "Cd", "Se", "Cd", "Se", "Cd", "Cd", "Cd", "Te", "Te", "Te", "Se", "Se", "Mo", "Mo", "Mo", "Mo", "Mo", "Mo", "Mo", "Mo", "Mo", "Mo", "Mo", "Mo", "Mo", "Mo", "Mo", "Mo", "Mo", "Mo", "Mo", "Mo", "Mo", "Mo", "Mo", "Mo", "Mo", "Mo", "Mo", "Mo", "Mo", "Mo", "Mo", "Mo", "Mo", "Mo", "Mo", "Mo", "Mo", "Mo", "Mo", "Mo", "Mo", "Mo", "Mo", "Mo", "Mo", "Mo", "Mo", "Mo"], "cartesian_positions_angstrom": [[-1.386, 6.596, -16.333], [-4.41, 5.597, -16.288], [1.555, 7.658, -16.282], [-0.683, 9.308, -16.278], [-5.915, 9.828, -16.258], [-3.668, 8.21, -16.262], [-2.188, 3.977, -16.288], [-6.654, 7.149, -16.249], [0.071, 2.408, -16.28], [0.817, 5.035, -16.238], [-2.937, 10.86, -16.234], [3.848, 6.099, -16.198], [-2.094, 8.616, -14.198], [1.637, 2.891, -14.176], [-2.842, 6.076, -14.161], [-3.65, 3.49, -14.127], [-1.491, 1.944, -14.149], [-5.175, 7.688, -14.093], [0.057, 7.222, -14.111], [-5.993, 5.087, -14.048], [-0.666, 4.535, -14.026], [-8.214, 6.654, -13.988], [2.297, 5.613, -13.959], [-4.37, 10.251, -13.92], [0.065, 2.497, -12.222], [-4.383, 5.957, -12.19], [-2.413, 9.967, -12.171], [0.37, 5.786, -12.055], [3.929, 5.511, -11.733], [1.289, 8.54, -11.69], [-5.838, 8.892, -11.646], [-2.235, 7.934, -9.261], [-2.279, 1.711, -9.046], [-6.704, 7.942, -9.107], [-0.022, -0.026, -8.967], [-0.034, 6.528, -8.448], [-4.418, 6.477, -8.493], [-4.572, 4.646, -6.661], [-2.321, 9.432, -6.897], [-4.464, 11.083, -6.782], [2.344, 3.238, -6.791], [0.039, 4.649, -6.661], [-2.274, 3.302, -6.73], [-4.501, 6.213, -4.5], [-2.25, 7.905, -4.5], [-4.501, 12.537, -4.5], [-6.751, 7.905, -4.5], [0.0, 6.213, -4.5], [2.25, 7.905, -4.5], [-4.501, 4.744, -2.25], [-2.25, 9.598, -2.25], [-4.501, 11.068, -2.25], [2.25, 3.273, -2.25], [0.0, 4.744, -2.25], [-2.25, 3.273, -2.25], [-4.501, 6.213, 0.0], [-2.25, 7.905, 0.0], [-4.501, 12.537, 0.0], [-6.751, 7.905, 0.0], [0.0, 6.213, 0.0], [2.25, 7.905, 0.0], [-4.501, 4.744, 2.25], [-2.25, 9.598, 2.25], [-4.501, 11.068, 2.25], [2.25, 3.273, 2.25], [0.0, 4.744, 2.25], [-2.25, 3.273, 2.25], [-4.501, 6.213, 4.5], [-2.25, 7.905, 4.5], [-4.501, 12.537, 4.5], [-6.751, 7.905, 4.5], [0.0, 6.213, 4.5], [2.25, 7.905, 4.5], [-4.476, 4.894, 6.698], [-2.186, 9.875, 6.541], [-4.543, 11.136, 6.751], [2.289, 3.231, 6.738], [0.003, 4.621, 6.665], [-2.372, 3.323, 6.757], [-4.943, 12.234, 9.184], [0.723, 5.065, 9.198], [1.608, 7.996, 9.29], [-7.126, 8.188, 9.398], [-3.667, 8.547, 9.482], [-2.309, 5.231, 9.672], [-5.596, 4.239, 9.694], [-3.801, 4.065, 11.48], [2.232, 6.139, 11.519], [-5.334, 8.264, 11.601], [-3.028, 6.755, 11.585], [1.415, 3.559, 11.598], [-8.331, 7.2, 11.679], [-1.545, 2.433, 11.672], [0.011, 7.71, 11.682], [-4.53, 10.864, 11.634], [-2.22, 9.342, 11.626], [-6.076, 5.704, 11.631], [-0.799, 5.071, 11.666], [1.469, 8.289, 13.75], [-4.531, 6.157, 13.742], [-6.03, 10.374, 13.748], [-3.04, 11.41, 13.781], [3.7, 6.669, 13.8], [0.753, 5.648, 13.81], [-1.546, 7.218, 13.788], [-0.01, 3.014, 13.813], [-2.265, 4.594, 13.803], [-6.82, 7.744, 13.834], [-0.772, 9.876, 13.82], [-3.797, 8.78, 13.847], [-0.787, 5.11, 16.005], [-1.529, 2.474, 16.012], [2.208, 6.171, 15.982], [-3.032, 6.692, 16.026], [-3.79, 4.059, 15.981], [-0.038, 7.748, 16.02], [-5.28, 8.271, 15.994], [-6.04, 5.646, 16.03], [-2.283, 9.336, 16.006], [1.469, 3.535, 16.022], [-8.282, 7.211, 16.006], [-4.535, 10.906, 16.036], [-2.292, 4.585, 18.219], [1.474, 8.284, 18.208], [0.718, 5.637, 18.238], [-4.538, 6.174, 18.227], [-0.79, 9.863, 18.227], [-1.535, 7.232, 18.216], [-6.778, 7.744, 18.255], [-3.035, 11.434, 18.242], [-3.79, 8.81, 18.261], [-0.03, 2.986, 18.217], [3.728, 6.687, 18.241], [-6.034, 10.382, 18.213]]}}], "notes_on_the_results": {"notes": ["in cells 1 and 2 the two interfaces together are rich in the semiconductor's anions, as the search could choose among a face's endings and add atoms; a real contact with fewer to draw on could have another barrier", "at electron barriers under 0.14 eV the Fermi level is inside r²SCAN's own conduction band, whose electrons may hold the barrier up", "the search could add or remove atoms at the chemical potentials given, as if from a reservoir, and the interface energy includes what that gained; had the two crystals been their only source, with pure elements left over or the alloy's proportions shifted, the same cells would give 1.70 J/m², or less if those elements reacted in turn"]}, "run_times": ["structure search with the learned potential PET-MAD, 4 runs (93 to 134 atoms): 402 to 730 s each on 16 vCPUs (AMD EPYC).", "r²SCAN relaxation in our DFT code, 2 runs (93 to 134 atoms): 269 to 612 s each on 16 vCPUs (AMD EPYC).", "r²SCAN single point in our DFT code (93 atoms): 663 s on 16 vCPUs (AMD EPYC).", "r²SCAN single point in our DFT code (134 atoms): 220 s on 16 vCPUs (AMD EPYC)."]}